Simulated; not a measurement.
{"formula": "Ni3Al2Si", "space_group": "Cmmm", "property": "relaxed structure and formation energy", "method": {"name": "r²SCAN", "program": "dft", "known_error": "On alloys and other crystals with few anions or none in our tests, it missed measured formation enthalpies by 0.05 eV per atom and volumes by 1.5% on average. Its competing phases and elements may have used any of our builds. Put on one zero, their energies agreed within 0.13 meV per atom in nine of ten, but about one magnetic run in fifty ended in another state."}, "notes": ["A learned potential took the relaxation's first steps, and DFT finished it. No distortion of lower symmetry was looked for, except any that an order of spins or orbitals brings, so the crystal may be unstable against one.", "The hull is built from a list of measured and predicted phases of these elements, in the same method. Most of those were relaxed by a learned potential and then loosely by DFT, which in a few left the potential's cell as it was.", "In our tests the cohesive energies of 22 transition metals missed by 0.4 eV per atom on average, and a compound carries its elements' errors in proportion.", "The states at the Fermi level are averaged over about 0.1 eV.", "A label such as Ni1 counts that element's sites, in the structure's order.", "The formation energy is relative to ferromagnetic fcc Ni, fcc Al and diamond Si.", "Our list of phases has no other structure of this formula, so none was compared."], "structure": {"cell": {"a": 3.251, "b": 11.576, "c": 3.66}, "sites": [["Ni", "2a", 0, 0, 0], ["Ni", "4j", 0, 0.1605, 0.5], ["Al", "4i", 0, 0.3379, 0], ["Si", "2c", 0.5, 0, 0.5]], "relaxed_in": "r²SCAN", "before_relaxation": {"source": "a calculated one from the Alexandria database", "space_group": "Cmmm", "cell": {"a": 3.341, "b": 11.669, "c": 3.645}, "sites": [["Ni", "2a", 0, 0, 0], ["Ni", "4j", 0, 0.1613, 0.5], ["Al", "4i", 0, 0.3372, 0], ["Si", "2c", 0.5, 0, 0.5]]}}, "values": {"formation_energy_eV_per_atom": -0.525, "energy_above_hull_meV_per_atom": 89, "cohesive_energy_eV_per_atom": 4.83, "band_gap_eV": 0.0, "states_at_fermi_level_per_eV_per_atom": 0.35, "unenhanced_sommerfeld_coefficient_mJ_per_K2_per_mol_of_atoms": 0.83, "density_g_per_cm3": 6.23, "volume_Å3_per_atom": 11.48, "magnetic_order": "none", "dimensions_of_bonding": 3, "is_polar": false, "nearest_neighbours_Å": {"Ni–Al": 2.45, "Ni–Si": 2.45}, "neighbours": {"Ni1": "4 Si at 2.45 Å, 4 Al at 2.48 Å and 4 Ni at 2.61 Å [cuboctahedron]", "Ni2": "6 Al (4 at 2.45 and 2 at 2.75 Å), 2 Si at 2.47 Å and 4 Ni (2 at 2.61 and 2 at 2.63 Å) [cuboctahedron]", "Al": "8 Ni (4 at 2.45, 2 at 2.48 and 2 at 2.75 Å), 2 Al at 2.60 Å and 2 Si at 2.62 Å [cuboctahedron]", "Si": "8 Ni (4 at 2.45 and 4 at 2.47 Å) and 4 Al at 2.62 Å [cuboctahedron]"}, "shortest_distances_of_other_pairs_Å": {"Si–Si": 3.25}, "lowest_mixture_of_other_formulas": [{"formula": "Ni2AlSi", "space_group": "P6_3/mmc", "share_of_atoms": 0.667, "formation_energy_eV_per_atom": -0.584, "structure_is_from": "Alexandria"}, {"formula": "NiAl", "space_group": "Pm-3m", "share_of_atoms": 0.333, "formation_energy_eV_per_atom": -0.676, "structure_is_from": "the Materials Project"}], "energy_above_that_mixture_meV_per_atom": 89}, "notes_on_the_results": {"notes": ["No lower state came from starting with parallel spins."]}, "run_times": {"relaxation_and_ground_state": ["The learned potential PET-OMat, first guess at the structure, which DFT may not use (6 atoms): 7 s on 4 vCPUs (AMD EPYC).", "r²SCAN single point, 5 runs (6 atoms): from 7 s (450 k-points, light settings) to 12 s (450 k-points, spin-polarised, light settings) on 4 vCPUs (Intel Xeon), summing to 50 s.", "r²SCAN relaxation (6 atoms, 576 k-points, 6 steps): 18 s on 4 vCPUs (Intel Xeon).", "r²SCAN relaxation (6 atoms, 1,350 k-points, 8 steps): 22 s on 16 vCPUs (Intel Xeon).", "r²SCAN single point with band energies (6 atoms, 672 k-points, bands at 491 k-points): 5 s on 16 vCPUs (Intel Xeon).", "Together these used 12 vCPU-minutes."]}}